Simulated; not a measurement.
{"step": "SiH3Cl* → SiH3* + Cl*", "covered_by": "Si*, 14 in the cell, or 13.4 a nm²", "face": "δ-Ni₂Si(100)", "about": "Part of a network of reactions for the thermal atomic layer deposition of Ni2Si on itself. The slab was cut from the crystal at rev-vdW-DF2's lattice (a = 5.016, b = 3.715, c = 7.040 Å), and is 6.9 Å thick, with its lowest 44% of atoms held and Ni outermost. In rev-vdW-DF2 it had the lowest surface energy, by only 1 to 3%, of 57 endings of 9 low-index faces that aren't polar, each in its smallest cell, at chemical potentials midway between those of the film's equilibria with its two neighbouring solids. In rev-vdW-DF2's tests of this slab with Cl, CO and an adatom, a finer k-mesh than the energies' moved an energy of adsorption by up to 0.007 eV (0.5%), a wider cell (where the site was the same) by 0.009 eV (0.7%), and more held layers by 0.07 eV (5.0%), where the percentages are of those energies' mean size. The film is taken to be this form of the crystal, though it may grow in another, or be amorphous.", "method": "Plane-wave PAW DFT in our DFT code. rev-vdW-DF2 made the structures and vibrations, from starts that learned potentials proposed, and r²SCAN+rVV10, optB88-vdW and RPBE are single points on those structures. optB88-vdW is close kin to rev-vdW-DF2, so their agreement shows little. RPBE has no dispersion, so it binds large fragments too weakly, to the slab and to each other. A star marks what is adsorbed. Energies are electronic, with no zero-point energy unless they say so. PET-MAD ran with D3 dispersion. The slab is Ni48Si24, with its lowest 32 atoms held, in a cell of 1.05 nm² by 25 Å, with a dipole correction. Its k-mesh is 2×2 shifted for structures and 3×3 for energies, which are extrapolated from a Gaussian smearing of 0.2 eV. Each energy had a search for lower electronic states. rev-vdW-DF2's also tested for a magnet, and the other methods have spin only where it found one. In a bond or a structure the slab's atoms are marked (s) and the layer's (l), and z is from the slab's highest atom under the layer alone. Atoms count as bonded within 1.22 times the sum of their covalent radii plus 0.1 Å, and hollows of different stacking aren't told apart. Wavenumbers are with the slab held still, so by the reduced mass the stretch of a bond to one of its atoms is too low, by up to about half where that atom is much the lighter. The layer is held still too, so the stretch of a heavy atom's bond to one of its light atoms can be several times too low. The layer serves as the surface. Its atoms stay near their places in the lowest arrangement found in which all touch the slab, and none of the slab's moves by over about 1.8 Å. Each energy is taken against that layer alone. Whatever the equation names is added to the whole layer. Whether such a layer would form, or last at a process's temperature, isn't tested here. Each reactant and product is at its lowest found, in a cell of its own with the whole layer. But SiH3Cl* was sought by landing the free molecule, so a lower form may lie behind a barrier. A path may pass through such a form, and the values still count from the given one.", "the_layer_alone_in_rev-vdW-DF2": {"copies_by_their_bonds": {"Si to 2 Ni": 4, "Si to 3 Ni and 2 Si": 4, "Si to 2 Ni and 1 Si": 2, "Si to 3 Ni and 1 Si": 2, "Si to 1 Ni": 2}, "contacts_of_bonding_length_between_copies": {"Si–Si": 18}}, "search": "The learned potential PET-MAD began 18 scans and 40 guesses with the bonds half made, and refined the lowest. DFT tried 2 of its lowest paths, and a lower one may exist. Moves between sites are taken to be faster than the step.", "known_errors": ["Against 15 barriers of small molecules on Ru, Rh, Ir and NiAl, derived from measurements (three are those of functionals that match molecular beams, one of them RPBE), the mean absolute error was 0.41 eV (46% of the mean size) in rev-vdW-DF2, 0.50 (55%) in r²SCAN+rVV10, 0.35 (39%) in optB88-vdW and 0.16 (18%) in RPBE. On average rev-vdW-DF2 put the 7 from the gas 0.56 eV (77%) too low, the 5 splittings on the surface 0.29 eV (31%) too low and the 3 recombinations 0.28 eV (22%) too high. In rev-vdW-DF2, 29 differences between them of over 0.2 eV (0.87 on average) were 58% off, and 86% had the right sign. So rev-vdW-DF2 missed our pass mark (0.2 eV and 25%, with differences under 50% off and 85% right in sign). RPBE met it. Trends between faces are barely tested. No measured case had a halogen, a precursor or a large ligand, or was on Mo or a silicide.", "That check is of clean faces. Among spectators only two values were checked, water's binding among O on Ru and CO's barrier to burning among O on Rh (with 0.44 of a layer, against the measured 0.5), and the mean absolute error was 0.18 eV (20% of the mean size) in rev-vdW-DF2, 0.33 (37%) in r²SCAN+rVV10, 0.18 (21%) in optB88-vdW and 0.27 (30%) in RPBE. These are too few for a pass.", "A lower arrangement may exist. A fragment that is no step's reactant has seldom had such a start.", "Of 161 random states and tops on covered faces, a search twice as long from another seed found one lower by over 0.1 eV for 29 (18%), by 1.12 eV at most, and only a higher one for 25. It found one for 1 of the 2 that had none.", "In 14 random cases with no spin in the narrower cells, VASP's r²SCAN+rVV10 gave the saddles' heights over their two ends within 0.008 eV of this program's on average (1.0% of their mean size), and 0.04 eV at worst."], "outcome": "The top is a saddle that was converged on DFT's forces, with a negative curvature along its mode. DFT relaxations from its two sides gave the structures before and after it. Those could stop at 0.05 eV/Å, so either may be a shelf and no true minimum.", "top_above_the_reactants_eV": {"covered": {"rev-vdW-DF2": 0.55, "r²SCAN+rVV10": 0.58, "optB88-vdW": 0.62, "RPBE": 0.71, "range": "0.16 eV, 26% of their mean size (0.07 eV without RPBE)"}, "clean": {"rev-vdW-DF2": 0.6, "r²SCAN+rVV10": 0.62, "optB88-vdW": 0.64, "RPBE": 0.66}}, "top_above_the_free_molecule_eV": {"covered": {"rev-vdW-DF2": 0.17, "r²SCAN+rVV10": 0.18, "optB88-vdW": 0.17, "RPBE": 0.9, "range": "0.73 eV, 206% of their mean size (0.01 eV without RPBE)", "signs": "agree"}, "clean": {"rev-vdW-DF2": -1.24, "r²SCAN+rVV10": -1.5, "optB88-vdW": -1.06, "RPBE": -0.4}}, "top_above_the_products_eV": {"covered": {"rev-vdW-DF2": 1.91, "r²SCAN+rVV10": 2.45, "optB88-vdW": 1.86, "RPBE": 2.11, "range": "0.59 eV, 28% of their mean size (0.59 eV without RPBE)"}, "clean": {"rev-vdW-DF2": 1.16, "r²SCAN+rVV10": 1.32, "optB88-vdW": 1.1, "RPBE": 1.09}}, "reaction_energy_eV": {"covered": {"rev-vdW-DF2": -1.36, "r²SCAN+rVV10": -1.87, "optB88-vdW": -1.24, "RPBE": -1.4, "range": "0.63 eV, 43% of their mean size (0.63 eV without RPBE)", "signs": "agree"}, "clean": {"rev-vdW-DF2": -0.56, "r²SCAN+rVV10": -0.7, "optB88-vdW": -0.46, "RPBE": -0.43}}, "rise_of_the_top_from_the_clean_face_eV": {"rev-vdW-DF2": 1.4, "r²SCAN+rVV10": 1.69, "optB88-vdW": 1.22, "RPBE": 1.3, "range": "0.47 eV, 34% of their mean size (0.47 eV without RPBE)", "signs": "agree"}, "rates": {"about": "By transition-state theory, at kT/h over the highest in free energy of the top and the two sides, with no tunnelling, diffusion or count of equivalent paths. Where two fragments meet, a constant is per site, and is to be multiplied by both coverages. The adsorbate's atoms vibrate harmonically on a rigid slab, with imaginary modes and those under 50 cm⁻¹ raised to that, which understates the entropy of what is loosely bound. They leave out the layer's own vibrations and the entropy of its arrangements.", "°C": [200, 300, 400], "forward": {"rev-vdW-DF2_zero_point_change_to_the_top_eV": -0.05, "rev-vdW-DF2_prefactor_over_the_top_at_300_°C_per_s": "6.4e+11", "log10_rate_constant_per_s": {"rev-vdW-DF2": [6.4, 7.4, 8.0], "r²SCAN+rVV10": [6.2, 7.2, 7.9], "optB88-vdW": [5.7, 6.7, 7.5], "RPBE": [4.8, 6.0, 6.9], "range": [1.6, 1.4, 1.1], "range_without_RPBE": [0.7, 0.7, 0.5]}}, "backward": {"rev-vdW-DF2_zero_point_change_to_the_top_eV": -0.02, "rev-vdW-DF2_prefactor_over_the_top_at_300_°C_per_s": "6.0e+12", "log10_rate_constant_per_s": {"rev-vdW-DF2": [-7.4, -3.8, -1.4], "r²SCAN+rVV10": [-13.0, -8.5, -5.3], "optB88-vdW": [-6.8, -3.4, -1.0], "RPBE": [-9.4, -5.5, -2.8], "range": [6.2, 5.1, 4.3], "range_without_RPBE": [6.2, 5.1, 4.3]}}, "from_the_gas": {"about": "Of an ideal gas that is trapped at every collision, and then either leaves or takes this step, on 15 sites a nm².", "collisions_per_site_and_s_at_10_Pa": [9900.0, 9000.0, 8300.0], "log10_chance_per_collision": {"rev-vdW-DF2": [-4.8, -4.4, -4.0], "r²SCAN+rVV10": [-5.0, -4.5, -4.2], "optB88-vdW": [-4.8, -4.4, -4.0], "RPBE": [-12.6, -10.8, -9.5], "range": [7.8, 6.4, 5.5], "range_without_RPBE": [0.2, 0.1, 0.2]}}}, "in_rev-vdW-DF2": {"apart": {"SiH3Cl*": "no bond to the slab", "Cl*": "Cl to 1 Si", "SiH3*": "Si to 1 Si"}, "along_the_path": {"before": {"eV_against_the_top_on_the_structures_mesh": -0.54, "parting_Si1–Cl5_Å": 2.08, "bonded": "no bond to the slab"}, "top": {"eV_against_the_top_on_the_structures_mesh": 0.0, "parting_Si1–Cl5_Å": 2.28, "bonded": "Si to 1 Si"}, "after": {"eV_against_the_top_on_the_structures_mesh": -0.9, "parting_Si1–Cl5_Å": 3.3, "bonded": "Si to 1 Si; Cl to 1 Si"}}, "at_the_top": {"bonds_to_the_slab_Å": {"Si1–Si(l)": [2.52]}, "own_bonds_Å": {"Si1–H2": 1.5, "Si1–H3": 1.55, "Si1–H4": 1.49, "Si1–Cl5": 2.28}, "bader_charge_e": -0.24, "bader_charges_e": {"Si1": 2.35, "H2": -0.64, "H3": -0.61, "H4": -0.63, "Cl5": -0.7}, "work_function_eV": {"the_layer_alone": 4.92, "with_it": 5.22}, "wavenumbers_cm-1": "136i 47 50 66 124 199 300 510 638 839 855 996 1765 2102 2168", "structure_Å": "Si1 0.00 0.00 3.80; H2 1.26 -0.38 4.52; H3 -0.33 -1.42 3.25; H4 -1.12 0.33 4.72; Cl5 0.89 2.05 3.38; Si(l) -1.03 0.40 1.53"}}, "notes": ["SiH3Cl* is bound differently on the clean face (Si to 2 Ni; H to 1 Ni (×2); Cl to 1 Ni), so the two faces' values are of unlike states.", "SiH3Cl* is taken as it lands from the gas, with no full bond from its Si to the slab. A form with one may be much lower, and may be the one in which it lands on another face.", "In RPBE the reactant lies above the free molecule at this structure, so barriers and rates from that state mean little there."], "doubts": ["Some of these results are doubtful; see the notes after them."], "notes_on_the_results": {"doubts": ["On PET-MAD 8 of 40 starts of SiH3Cl* on the clean face broke up, so it may split as it lands. Its state is only the lowest that stayed whole.", "Cl* moves an atom of the slab or the layer by 0.79 Å, so it doesn't simply lie on the face as that was cut.", "SiH3* moves an atom of the slab or the layer by 0.84 Å, so it doesn't simply lie on the face as that was cut."]}, "run_times": ["a search for a fragment's layers with the learned potential PET-MAD (97 atoms): 3,870 s on 16 vCPUs (AMD EPYC).", "anneals by molecular dynamics, and relaxations with a learned potential, and not DFT (86 atoms): 100 s on one shared H100.", "relaxations with a learned potential, and not DFT (86 atoms): 1 s on one shared H100.", "rev-vdW-DF2 relaxation of a slab in our DFT code, 5 runs (86 atoms): 56 to 193 s each on 16 vCPUs (AMD EPYC, Intel Xeon).", "rev-vdW-DF2 single point on a slab in our DFT code, with a search for lower electronic states, 4 runs (86 to 91 atoms): 45 to 583 s each on 16 vCPUs (AMD EPYC, Intel Xeon).", "a search for a fragment's poses with the learned potential PET-MAD (91 atoms): 419 s on 16 vCPUs (Intel Xeon).", "a search for a step's saddles with the learned potential PET-MAD (91 atoms): 1,005 s on 16 vCPUs (AMD EPYC).", "rev-vdW-DF2 search for a saddle and its ends in our DFT code, with the learned potential PET-MAD choosing the steps (91 atoms): 700 s on 16 vCPUs (AMD EPYC).", "r²SCAN+rVV10 single point on a slab in our DFT code, with a search for lower electronic states, 2 runs (86 to 91 atoms): 115 to 135 s each on 16 vCPUs (AMD EPYC).", "optB88-vdW single point on a slab in our DFT code, with a search for lower electronic states, 2 runs (86 to 91 atoms): 66 to 116 s each on 16 vCPUs (Intel Xeon).", "RPBE single point on a slab in our DFT code, with a search for lower electronic states, 2 runs (86 to 91 atoms): 58 to 110 s each on 16 vCPUs (AMD EPYC, Intel Xeon).", "rev-vdW-DF2 force constants of an adsorbate by finite differences in our DFT code (91 atoms): 847 s on 16 vCPUs (Intel Xeon)."]}